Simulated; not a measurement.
{"formula": "ScI3", "space_group": "R-3", "property": "band gap", "method": {"name": "HSE06, without phonons or spin–orbit coupling, but for the values that name the coupling", "program": "dft", "known_error": "In our tests on 150 semiconductors to which it gave 1 to 4 eV, HSE06 missed the measured gap by 0.3 eV on average, and was up to about 1 eV too narrow in ionic ones."}, "notes": ["The change that spin–orbit coupling makes to the gap is from HSE06 made self-consistent with it.", "In our tests on 16 gaps under 4 eV, HSE06 with the coupling was 0.2 eV narrower than measured on average, and it can be 1 eV narrower in an ionic crystal.", "Coordinates of k are in the reciprocal axes of the conventional cell."], "values": {"band_gap_eV": 3.04, "gap_type": "indirect", "valence_top_at": "Γ", "conduction_bottom_at": "zone-boundary point k = (0.5, 0, 0.5)", "least_direct_gap_eV": 3.29, "least_direct_gap_at": "zone-boundary point k = (0.5, 0, 0.5)", "band_gap_with_spin_orbit_eV": 2.65, "least_direct_gap_with_spin_orbit_eV": 3.0}, "structure": {"cell": {"a": 7.173, "c": 20.402}, "sites": [["Sc", "6c", 0, 0, 0.1664], ["I", "18f", 0.0007, 0.3459, 0.4182]], "relaxed_in": "r²SCAN+rVV10", "starting_structure": "a calculated one from the Materials Cloud three-dimensional crystals database, as copied in the data set Massive Atomic Diversity"}, "ground_state": {"method": "r²SCAN+rVV10", "program": "dft", "energy_above_hull_meV_per_atom": 0, "band_gap_eV": 2.32, "band_gap_with_spin_orbit_eV": 1.97, "magnetic_order": "none"}, "run_times": {"this_property": ["HSE06 single point with band energies, 2 runs (8 atoms): 16 s (16 k-points, bands at 2 k-points) and 28 s (50 k-points, bands at 3 k-points) on 16 vCPUs (AMD EPYC).", "HSE06+SOC single point with band energies (8 atoms, 16 k-points, bands at 2 k-points): 1.8 min on 16 vCPUs (AMD EPYC).", "Together these used 40 vCPU-minutes."]}}